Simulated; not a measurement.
{"formula": "LuAg2ScO4", "space_group": "P-3m1", "property": "spin–orbit splittings at the band edges", "method": {"name": "r²SCAN with spin–orbit coupling", "program": "dft", "known_error": "In our tests on 11 semiconductors with no atom heavier than tellurium, r²SCAN's split-off energies were typically 5% under the measured ones (in Carrier and Wei, arXiv:cond-mat/0403409), while its gaps are usually too narrow, and its spin splittings have had only one test against measurement (Sakano et al., arXiv:1205.3005)."}, "notes": ["The bands, and so the gap, were made self-consistent with spin–orbit coupling, with no atom moved.", "The crystal has an inversion, which with time reversal keeps every level twofold, so no band's spins are split.", "r²SCAN puts lutetium's filled 4f level too high, so it may form the valence top here or mix into it, where a real crystal's doesn't.", "The remaining notes are on the crystal's structure and ground state.", "r²SCAN puts Cu's and Ag's filled d levels too high, so such a compound's gap is typically 0.8 to 1.5 eV too narrow, and can close."], "values": {"r²SCAN_gap_without_the_coupling_eV": 2.54, "r²SCAN_gap_with_the_coupling_eV": 2.49, "valence_top_at": "M", "conduction_bottom_at": "Γ", "valence_spin_splitting_meV": 0, "valence_spin_splitting_coefficient_α_eV_Å": 0, "conduction_spin_splitting_meV": 0, "conduction_spin_splitting_coefficient_α_eV_Å": 0}, "structure": {"cell": {"a": 3.302, "c": 12.443}, "sites": [["Ag", "2d", "1/3", "2/3", 0.2545], ["Lu", "1a", 0, 0, 0], ["Sc", "1b", 0, 0, 0.5], ["O", "2d", "1/3", "2/3", 0.0879], ["O", "2d", "1/3", "2/3", 0.4209]], "relaxed_in": "r²SCAN", "starting_structure": "a calculated one from the Open Quantum Materials Database"}, "ground_state": {"method": "r²SCAN", "program": "dft", "energy_above_hull_meV_per_atom": 18, "magnetic_order": "none"}, "notes_on_the_results": {"notes": ["Without the coupling, neither edge is a threefold level that lies clear of the other bands, so no split-off energy is given."]}, "run_times": {"this_property": ["r²SCAN+SOC single point with band energies (8 atoms, 98 k-points, with a search for the band edges over many further k-points): 9 s on 16 vCPUs (Intel Xeon)."]}}